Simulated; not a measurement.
{"title": "A matched pair for the selective deposition of ZrO₂: ZrCl₄, with no inhibitor, on TiN(100) and on Si₃N₄", "precursor": "ZrCl₄ [zirconium tetrachloride]", "series": ["Selective deposition: each precursor, with no inhibitor, on two surfaces. The first is bare TiN(100), and the second is amorphous Si₃N₄ with 4.3 NH₂ and 4.3 NH per nm²"], "method": "Plane-wave PAW DFT, on periodic slabs. Learned potentials quenched any glass and proposed the poses and paths, and r²SCAN+rVV10 refined the lowest, so it gives the structures, bond lengths and charges. The other functionals' energies are single points on those structures, with hybrids only where the slab has a gap. A lower pose or path may exist, and only a few sorts of first reaction were searched.", "known_errors": "Such calculations failed our test of whether they predict a measured selectivity. A kinetic rule, which we fixed beforehand, turned their energies into a call of growth on one surface, on the other, or with no selectivity. It was right for 22 of 50 published cases (44%), where always saying “no selectivity” is right for 25. Of the 25 selective cases it got 6 and had 3 backwards, and it called 9 of the other 25 selective. Where all the functionals agreed it was right for 19 of 38. On 24 further cases it got 11, as does that same guess. This tests the slabs, the energies and that rule together, and says nothing of any one energy's accuracy. The simpler comparisons of rates that are given here weren't tested themselves, and neither they nor the methods' agreement should be read as a forecast of whether or where a film grows. Each surface is one small, ideal patch, which is taken to stay as it is. A rate is that of the most reactive site that was found, however scarce, so a face with few such sites can seem as reactive as one with many. Steps, grain boundaries, dirt, later reactions, the precursor's decomposition in the gas and the growth of nuclei are left out, so a ratio of first steps' rates isn't a film's selectivity. This method's transition states missed our check against measurements: r²SCAN+rVV10 put 18 of 19, mostly of small molecules on silicon and metals, lower against the gas than experiments do, and was off by 0.38 eV on average (76% of their mean size, or 3.7 decades in a rate at 250 °C), and rev-vdW-DF2 by 0.30 eV (59%). A second check judged r²SCAN+rVV10's mean errors by pass marks that we fixed beforehand. Its measurements are mostly of small molecules, and its desorptions mostly of weakly bound ones, near 200 K. The 55 free-energy barriers to desorption from metals were 22% off, mostly too high, which passes, but is no better than guessing one value for all (rev-vdW-DF2 was 30% off, mostly too low, and misses). Without Au and Ag r²SCAN+rVV10's error is 32%, which would miss. The 31 on bare oxides and graphite were 18% off, which passes (rev-vdW-DF2 was 29% off, and misses). The 20 prefactors of desorption were 1.5 decades off, mostly too high, which only just passes, but is no better than guessing one value for all. The 16 free-energy barriers to a first reaction on metals were 26% off, mostly too low, which misses (rev-vdW-DF2 was 26% off, mostly too low, and misses). The 14 free-energy barriers to a layer's decomposition on metals were 51% off, mostly too high, which misses, and is no better than guessing one value for all (rev-vdW-DF2 was 50% off, and misses). The worst was four times too high, in a perfect layer that left its fragments no free site, and 3 more layers gave no value. The 10 chances that a precursor reacts at a collision were 4.2 decades off, too high in 8, which misses, and is no better than guessing one value for all (rev-vdW-DF2 was 4.0 decades off, too high in 8, and misses). About half of those references are our estimates from the dose that saturates a face, whereas the calculation is for its best site. The 12 chances that H₂ or CH₄ reacts at a collision with a metal were 1.6 decades off, too high in 12, which passes (rev-vdW-DF2 was 1.0 decades off, too high in 10, and passes). The 43 full layers' densities were 27% off, which misses. On metals the outcome was right for 42 of 43 molecules that react on heating, and 18 of 27 that leave whole, which misses. Another 5 of its slowest cases hadn't ended. No rate was checked for a precursor of Mo, Ru or Hf, on a native oxide, or for any precursor on a layer. The Si₃N₄ slab isn't in its lowest form. The values here count from the slab as it was prepared, unless they say otherwise.", "definitions": "Energies are electronic ones, in eV, with no zero-point term. A binding energy, a top and a reaction energy count from the surface and the molecule apart, and are negative where they lie lower. A reaction's top is its highest saddle, or what stands in for one, and its products may lie higher still. Its barrier is that top above the whole molecule's bound state, as it's given. No barrier was searched between that state and the gas or a path's start, so the desorption barrier is taken as the binding's size. A reaction's values are those of the site where its path was followed, and its product may lie lower at another. A table of the fastest reaction's rates takes each method's own fastest at each temperature. A star marks what is bound to the surface, and ·H a molecule or ligand that has taken up a hydrogen.", "rates": {"about": "Rates are by transition-state theory, from each named method's energies on r²SCAN+rVV10's structures, with a value for each temperature. The spread is the range of the methods' logarithms. rev-vdW-DF2 and optB88-vdW are close kin, so their agreement shows little. Gases are ideal, with their translation, rigid rotation, symmetry number and spin. Calculated vibrations are r²SCAN+rVV10's harmonic ones, of the whole molecule and of the surface's light atoms that it engages. A small imaginary one counts as real, and any under 50 cm⁻¹ is raised to that. Estimated vibrations come from a rule of ours, which turns a gas's rigid motions into soft vibrations and is fitted to calculated ones, so their prefactors are only typical ones. On 919 calculated states, most of them outside that fit, it misses the free energy's thermal part by 12% on average (about 13-fold in a rate at 280 °C), and by far more with bulky ligands, so it's shifted to match a like calculated state where there is one. Every site is taken to cover 0.2 nm², to match the calculated one, to ignore its neighbours and to trap each molecule that strikes it while it's empty. Desorption follows from that by detailed balance. “At once” marks a constant over kT/h, about 10¹³ s⁻¹, where this theory fails and no spread is given. A reaction's rate is how fast an unreacted site is converted for good, if that were its only reaction. A product can fall back until its by-product leaves, or until a further step uses it up, which is assumed to take a second. Only the time that a site spends unreacted is counted, so a rate can exceed that step's. The rate includes the wait for a molecule, so it can't exceed the collisions, and methods that all reach that limit may still differ on the barrier. Tunnelling, other conformers and a weakly bound molecule's free gliding are left out, so the spread isn't the whole error. These are single steps on an ideal face, and not rates of growth.", "celsius": [150, 250, 350], "pressures_Pa": {"precursor": 10}}, "surfaces": {"TiN(100)": {"is": "bare TiN(100)", "work_function_eV": {"r²SCAN+rVV10": 2.79}}, "Si₃N₄": {"is": "amorphous Si₃N₄ with 4.3 NH₂ and 4.3 NH per nm²", "note": "This is one patch of 1.2 nm² of one glass, whose sites differ from each other and from other patches'. Its top has tetrahedra that share an edge, which may be unusually reactive.", "slab's_band_edges_from_the_vacuum_eV": {"r²SCAN+rVV10": {"highest_filled": -4.53, "lowest_empty": -0.76}, "HSE06-D3(BJ)": {"highest_filled": -5.15, "lowest_empty": -0.75}}}}, "precursor_on_the_clean_surfaces": {"TiN(100)": {"cell": "1.16 nm², 104 atoms before the gas, 3×3 k-points and 510 eV", "whole_molecule": {"held_by": "1 bond between its Zr and the face's N and 4 bonds between its Cl and the face's Ti", "shortest_distances_Å": {"its Zr to the face's N": 2.06, "its Cl to the face's Ti": 2.57}, "its_most_stretched_bond": "Zr–Cl, by 7%", "bader_charge_of_the_bound_molecule_e": -0.74, "binding_energy_eV": {"r²SCAN+rVV10": -3.87, "rev-vdW-DF2": -3.38, "optB88-vdW": -3.54, "spread": "0.49 eV (13%)"}, "vibrations": "calculated", "desorption": {"log10_prefactor_per_second_at_250_C": 18.5, "log10_rate_constant_per_second": {"r²SCAN+rVV10": [-26.2, -17.6, -11.9], "rev-vdW-DF2": [-20.5, -13.0, -8.0], "optB88-vdW": [-22.3, -14.5, -9.2], "spread": [5.7, 4.6, 3.9]}}}, "fastest_reaction_by_r²SCAN+rVV10_at_250_C": {"equation": "ZrCl₄ → ZrCl₃* + Cl*", "doubts": ["Some of these results are doubtful; see the notes after them."], "sort": "scission of its Zr–Cl bond", "lengths_at_its_top_Å": {"Zr–Cl, parting": 3.96}, "bader_charge_of_the_gas's_atoms_at_its_end_e": -0.81, "reaction_energy_eV": {"r²SCAN+rVV10": -2.44, "rev-vdW-DF2": -2.03, "optB88-vdW": -2.21, "spread": "0.41 eV (17%)"}, "vibrations": "calculated", "log10_prefactor_per_second_at_250_C": 13.4, "notes_on_the_results": {"doubts": ["By r²SCAN+rVV10 at 250 °C its product mostly falls back, so its rate rests on the assumed further step, and would be higher if that is quicker."]}}}, "Si₃N₄": {"cell": "1.16 nm², 105 atoms before the gas, 1×1 k-points and 510 eV", "whole_molecule": {"held_by": "2 bonds between its Zr and the face's N and 1 hydrogen bond between its Cl and the face's H", "shortest_distances_Å": {"its Zr to the face's N": 2.34, "its Cl to the face's H": 2.39}, "its_most_stretched_bond": "Zr–Cl, by 6%", "bader_charge_of_the_bound_molecule_e": -0.21, "binding_energy_eV": {"r²SCAN+rVV10": -2.08, "rev-vdW-DF2": -1.86, "optB88-vdW": -2.04, "HSE06-D3(BJ)": -2.35, "ωB97M-V": -2.28, "spread": "0.49 eV (24%)"}, "vibrations": "calculated", "desorption": {"log10_prefactor_per_second_at_250_C": 17.8, "log10_rate_constant_per_second": {"r²SCAN+rVV10": [-5.6, -1.1, 1.9], "rev-vdW-DF2": [-3.0, 1.0, 3.7], "optB88-vdW": [-5.2, -0.8, 2.2], "HSE06-D3(BJ)": [-8.9, -3.8, -0.3], "ωB97M-V": [-8.1, -3.1, 0.2], "spread": [5.9, 4.8, 4.0]}}}, "fastest_reaction_by_r²SCAN+rVV10_at_250_C": {"equation": "N–H* + ZrCl₄ → N–ZrCl₃* + HCl", "doubts": ["Some of these results are doubtful; see the notes after them."], "sort": "exchange of its Cl with the face's N–H", "lengths_at_its_top_Å": {"N–H, parting": 1.65, "Zr–Cl, parting": 4.13, "Zr–N, forming": 2.13}, "reaction_energy_with_the_by_product_in_the_gas_eV": {"r²SCAN+rVV10": -0.45, "rev-vdW-DF2": -0.38, "optB88-vdW": -0.48, "HSE06-D3(BJ)": -0.75, "ωB97M-V": -0.63, "spread": "0.37 eV (82%)"}, "the_same_with_the_product_settled_to_a_lower_form_which_the_rates_do_not_use_eV": {"r²SCAN+rVV10": -0.73, "rev-vdW-DF2": -0.58, "optB88-vdW": -0.7, "HSE06-D3(BJ)": -0.95, "ωB97M-V": -0.93, "spread": "0.37 eV (51%)"}, "vibrations": "calculated and estimated", "log10_prefactor_per_second_at_250_C": 12.6, "notes_on_the_results": {"doubts": ["Its top has no imaginary vibration among the atoms that were moved, so it's very flat, or needs more of the face to move."]}}, "other_reactions": [{"equation": "ZrCl₄ → ZrCl₃* + Cl*", "r²SCAN+rVV10": {"reaction_energy_eV": -2.0}, "notes_on_the_results": {"doubts": ["At 250 °C its product mostly falls back.", "Bonds other than its own changed too, and the energies include that."]}}]}}, "comparison": {"about": "These are calculated steps on ideal slabs, and no forecast of whether or where a film grows, even where the methods agree. A rule that we built on such steps called 22 of 50 published cases of selective deposition rightly (44%), where always saying “no selectivity” gets 25. What follows comes from the same states as the rates above. The precursor's uptake is how often an empty site gains it for at least a second. Where the bound molecule stays that long, every collision is assumed to count, less any that a calculated saddle before that state turns back. Otherwise it's the collisions times the chance of its likeliest reaction that leaves its central atom there. It has a range where a product can fall back or carry that atom off, or where the whole molecule, if it ignored its neighbours, would fill most sites but leaves within a second, as the further step that uses that state up takes a second or no time. Where r²SCAN+rVV10 has a by-product leave within that second, its calculated exit is the further step, and gives no range.", "log10_of_the_precursor's_uptake_on_TiN(100)_over_that_on_Si₃N₄": {"r²SCAN+rVV10": [0.0, 0.0, 0.0], "rev-vdW-DF2": [0.0, 0.0, 0.1], "optB88-vdW": [0.0, 0.0, 0.0], "spread": [0.0, 0.0, 0.1]}, "at_250_C": "By r²SCAN+rVV10, on TiN(100) the precursor binds by 3.9 eV and stays, and is assumed to be taken up at every collision, which is an upper limit, as any barrier on its way in is left out. On Si₃N₄ the precursor binds by 2.1 eV and stays, and is assumed to be taken up at every collision, which is an upper limit, as any barrier on its way in is left out. Its calculated uptake is within tenfold on the two by all 3 methods. It's over 1 s⁻¹ on both by all 3 methods."}, "run_times": {"about": "Measured hours of all the calculations that this pair draws on, most of which other records share. A card is a GPU.", "programs": ["dft", "dft", "PET-MAD-S 1.6.0", "simple-dftd3 1.7"], "r²SCAN+rVV10": {"core_hours": 158.47}, "rev-vdW-DF2": {"core_hours": 17.83}, "optB88-vdW": {"core_hours": 13.19}, "HSE06-D3(BJ)": {"core_hours": 11.23}, "ωB97M-V": {"core_hours": 22.39, "card_hours": 0.01}, "searches, and other runs": {"core_hours": 68.94, "card_hours": 0.05}}}